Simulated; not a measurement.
{"formula": "SrCrPu2N4", "space_group": "Cmcm", "property": "band gap", "method": {"name": "HSE06, without phonons or spin–orbit coupling", "program": "dft"}, "notes": ["HSE06 exaggerates a metal's splitting of the spins, and can make a half-metal of one that really has no such gap, or no moments.", "The calculation keeps the crystal's symmetry, so it could miss a gap that needs orbitals or charges to order, or atoms to pair.", "The remaining notes are on the crystal's structure and ground state.", "A partly filled 5f shell has several states in r²SCAN, and a calculation can end in one that is up to 0.1 eV per atom above the lowest, with another gap and another ranking of the magnetic orders. In our tests, r²SCAN's volumes for metals with moments on plutonium ran from 6% too small to 10% too large.", "The ground state's moments on plutonium are the spins alone, without the orbital moments that spin–orbit coupling brings. The real moments on plutonium, and their order, may be quite different, and in many such metals they vanish.", "DFT can miss strong correlation in the 5f bands of plutonium, so the real states at the Fermi level may be quite different.", "r²SCAN can give a metal moments that are too large, or that the real one lacks, and can choose the wrong order."], "caution": "Some of these results are doubtful; see the notes after them.", "structure": {"cell": {"a": 3.506, "b": 11.891, "c": 11.733}, "sites": [["Sr", "4c", 0, 0.092, 0.25], ["Cr", "4c", 0, 0.8244, 0.25], ["Pu", "8f", 0, 0.3702, 0.0447], ["N", "4a", 0, 0, 0], ["N", "4c", 0, 0.4062, 0.25], ["N", "8f", 0, 0.2578, 0.6162]], "relaxed_in": "r²SCAN", "starting_structure": "a calculated one from the Alexandria database"}, "values": {"band_gap_eV": 0.0, "gap_of_one_spin_eV": 2.76}, "ground_state": {"method": "r²SCAN", "program": "dft", "energy_above_hull_meV_per_atom": 70, "band_gap_eV": 0.0, "band_gap_with_spin_orbit_eV": 0.0, "magnetic_order": "ferromagnetic"}, "notes_on_the_results": {"notes": ["It is a half-metal in HSE06: the minority spin has a gap of 2.76 eV, with the Fermi level about 2.2 eV above the gap's lower edge.", "In r²SCAN it is a half-metal too.", "The remaining notes are on the crystal's structure and ground state.", "Without a U, r²SCAN may turn an insulating nitride with moments into a metal: in our tests HSE06 opened a gap of over 0.3 eV in 12 of 40 such metals.", "Spin–orbit coupling takes the ground state's density of states at the Fermi level from 0.39 to 0.48 per eV per atom."], "on_the_method": {"known_error": "In our tests HSE06 and r²SCAN disagreed on which magnets are half-metals, as on Co₂MnSi and Co₂FeSi, and we have no test of one spin's gap against measurement."}}, "run_times": {"this_property": ["HSE06 single point with band energies (16 atoms, 96 k-points, bands at 8 k-points, spin-polarised): 22 min on 16 vCPUs (Intel Xeon).", "HSE06 single point with band energies, 2 runs (16 atoms, 96 k-points, bands at 8 k-points, spin-polarised): 13 to 14 min each on 32 vCPUs (Intel Xeon).", "PBEsol+U single point, 7 runs (16 atoms, 12 k-points, spin-polarised): 14 to 40 s each on 4 vCPUs, summing to 3.4 min.", "PBEsol+U search for the lowest filling of the orbitals (16 atoms, 12 k-points, spin-polarised, light settings): 65 s on 4 vCPUs (Intel Xeon).", "HSE06 single point with band energies, with its SCF unconverged, 2 runs (16 atoms, 96 k-points, bands at 8 k-points, spin-polarised): 3.7 to 4.6 min each on 32 vCPUs (Intel Xeon).", "Together these used 25 vCPU-hours."]}}